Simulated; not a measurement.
{"formula": "GaH2Cl3", "space_group": "Cmcm", "property": "refractive index and optical absorption", "method": {"name": "r²SCAN+rVV10 by independent particles, moved to HSE06's gap, without excitons, local fields, phonons or spin–orbit coupling", "program": "dft", "known_error": "In our tests on 54 crystals with direct gaps over 1.2 eV, it missed the refractive index measured below the gap by 3% on average, while Abbe numbers were about a quarter too high, and absorption near the edge was often only half the measured."}, "notes": ["Local fields would lower the index and the absorption most for light polarised perpendicular to its chains.", "The onsets rest on HSE06's gap, which is too narrow in such halides, and leave out excitons, which lower a real edge and so take back part of that error. In our tests on five, that gap lay from 1.5 eV under the measured edge of absorption to 0.3 above it.", "Coordinates of k are in the reciprocal axes of the conventional cell.", "The remaining notes are on the crystal's structure and ground state.", "The gap of a halide in r²SCAN+rVV10 is typically 25 to 35% too narrow, by our tests."], "values": {"refractive_index_at_long_wavelengths": 1.7, "electronic_permittivity": 2.89, "refractive_index_at_589_nm": 1.73, "refractive_index_at_589_nm_by_polarisation": {"along a": 1.73, "along b": 1.69, "along c": 1.75}, "birefringence_at_long_wavelengths": 0.057, "birefringence_at_589_nm": 0.062, "abbe_number": 40, "onset_of_direct_absorption_at_1_per_μm_eV": 4.93, "onset_above_band_gap_eV": 0.31, "onset_of_direct_absorption_at_10_per_μm_eV": 6.09, "direct_absorption_at_589_nm_per_μm": 0, "efficiency_of_an_ideal_solar_cell_0.5_μm_thick_by_direct_absorption_percent": 0.0}, "structure": {"cell": {"a": 6.778, "b": 11.067, "c": 6.494}, "sites": [["Ga", "4c", 0, 0.0586, 0.25], ["H", "8g", 0.0551, 0.764, 0.25], ["Cl", "4c", 0, 0.2511, 0.25], ["Cl", "8e", 0.2315, 0, 0]], "relaxed_in": "r²SCAN+rVV10", "starting_structure": "a calculated one from the Alexandria database"}, "ground_state": {"method": "r²SCAN+rVV10", "program": "dft", "energy_above_hull_meV_per_atom": 32, "magnetic_order": "none"}, "notes_on_the_results": {"notes": ["Every transition is moved up by 1.00 eV, which makes the least direct gap 4.63 eV, as in HSE06. That is also its band gap.", "The transition across r²SCAN+rVV10's least direct gap, at the zone-boundary point k = (0, 1, 0), is forbidden or nearly so: its Kane energy 2|p|²/m is under 0.01 eV. The first transition at that point whose mean Kane energy is 1 eV or more lies 1.95 eV higher.", "Direct absorption that is under 1 per μm, but can still matter in a thick piece, begins at the least direct gap of 4.63 eV.", "Some polarisation reaches 1 per μm at 4.90 eV, and at 5.59 eV all of them do, a spread of 0.68 eV. By axis, it is first reached at 4.94 eV along a, 5.59 eV along b and 4.90 eV along c.", "Up to 12 eV, the mean ε₂, smoothed by 0.1 eV, has peaks of 2.0 at 6.8 eV, 4.0 at 9.0 eV, 4.4 at 10.4 eV and 3.9 at 11.3 eV."]}, "run_times": {"this_property": ["HSE06 single point with band energies (12 atoms, 3×3×3 k-mesh, bands at 5 k-points): 16 s on 16 vCPUs (Intel Xeon).", "r²SCAN+rVV10 single point with independent-particle optics (12 atoms, 72 k-points, 36-point k-mesh for the optics, 84 bands, k·p interpolation between the k-points): 77 s on 4 vCPUs (Intel Xeon).", "r²SCAN+rVV10 single point with independent-particle optics (12 atoms, 72 k-points, 1 k-point for the optics, 25 empty bands): 34 s on 4 vCPUs (Intel Xeon).", "Together these used 12 vCPU-minutes."]}}